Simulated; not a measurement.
{"fragment": "NiCp2", "formula": "NiC10H10", "covered_by": "(Cp)*, 2 in the cell, or 1.3 a nm²", "abbreviations": {"Cp": "cyclopentadienyl, C5H5"}, "face": "NiSi(111)", "about": "Part of a network of reactions for the thermal atomic layer deposition of NiSi on itself. The slab was cut from the crystal at rev-vdW-DF2's lattice (a = 5.156, b = 3.364, c = 5.600 Å), and is 8.2 Å thick, with its lowest 57% of atoms held and Ni and Si outermost. In rev-vdW-DF2 it had the lowest surface energy, by only 1 to 3%, of 39 endings of 9 low-index faces that aren't polar, each in its smallest cell, at chemical potentials midway between those of the film's equilibria with its two neighbouring solids. In rev-vdW-DF2's tests of this slab with Cl, CO and an adatom, a finer k-mesh than the energies' moved an energy of adsorption by up to 0.01 eV (0.8%), a wider cell (where the site was the same) by 0.009 eV (0.7%), and more held layers by 0.03 eV (2.3%), where the percentages are of those energies' mean size.", "method": "Plane-wave PAW DFT in our DFT code. rev-vdW-DF2 made the structures and vibrations, from starts that learned potentials proposed, and r²SCAN+rVV10, optB88-vdW and RPBE are single points on those structures. optB88-vdW is close kin to rev-vdW-DF2, so their agreement shows little. RPBE has no dispersion, so it binds large fragments too weakly, to the slab and to each other. A star marks what is adsorbed. Energies are electronic, with no zero-point energy unless they say so. PET-MAD ran with D3 dispersion. The slab is Ni56Si64, with its lowest 68 atoms held, in a cell of 1.54 nm² by 27.5 Å, with a dipole correction. Its k-mesh is 2×2 shifted for structures and 3×3 shifted for energies, which are extrapolated from a Gaussian smearing of 0.2 eV. Each energy had a search for lower electronic states. rev-vdW-DF2's also tested for a magnet, and the other methods have spin only where it found one. In a bond or a structure the slab's atoms are marked (s) and the layer's (l), and z is from the slab's highest atom under the layer alone. Atoms count as bonded within 1.22 times the sum of their covalent radii plus 0.1 Å, and hollows of different stacking aren't told apart. Wavenumbers are with the slab held still, so by the reduced mass the stretch of a bond to one of its atoms is too low, by up to about half where that atom is much the lighter. The layer is held still too, so the stretch of a heavy atom's bond to one of its light atoms can be several times too low. The layer's copies are spectators, and whatever the equation names is added to them. Every structure has that same count, which stay whole on the slab but are arranged anew, and its energy is taken against the layer alone, as its own search arranged it, which needn't be the lowest way. What is added can squeeze the spectators into the rest of a small cell, which can cost more than on a wide face at this coverage. Only a metal atom that is added, bare or in a complex, may bond to spectators, and not if one of its ligands is their like. Any other bond to one counts as another species, and so as another step. Whether such a layer would form, or last at a process's temperature, isn't tested here.", "the_layer_alone_in_rev-vdW-DF2": {"copies_by_their_bonds": {"C to 1 Si (×3)": 2}}, "known_errors": ["Against 9 binding energies of H, O and small molecules on Ru, Rh and Ir, derived from measurements, the mean absolute error was 0.33 eV (29% of the mean size) in rev-vdW-DF2, 0.49 (43%) in r²SCAN+rVV10, 0.33 (29%) in optB88-vdW and 0.29 (25%) in RPBE. In rev-vdW-DF2, all of them were too strong. RPBE's error is mostly that of NH₃ and two alkanes, which it binds too weakly or not at all. In rev-vdW-DF2, 7 differences between them of over 0.2 eV (0.61 on average) were 25% off, and 100% had the right sign. So rev-vdW-DF2 missed our pass mark (0.2 eV and 25%, with differences under 50% off and 85% right in sign). Trends between faces are barely tested. No measured case had a halogen, a precursor or a large ligand, or was on Mo or a compound.", "In all 26 whole reactions that were checked against tabulated enthalpies (of metal halides, carbonyls and RuO₄), all four methods put the way from the gaseous precursor to the film too far uphill, by a mean 1.6 to 1.9 eV a molecule (47% to 57% of the mean size). Their spread doesn't show this error, and how it's shared among the steps is unknown.", "That check is of clean faces. Among spectators only two values were checked, water's binding among O on Ru and CO's barrier to burning among O on Rh (with 0.44 of a layer, against the measured 0.5), and the mean absolute error was 0.18 eV (20% of the mean size) in rev-vdW-DF2, 0.33 (37%) in r²SCAN+rVV10, 0.18 (21%) in optB88-vdW and 0.27 (30%) in RPBE. These are too few for a pass.", "A lower arrangement may exist. A fragment that is no step's reactant has seldom had such a start.", "Of 161 random states and tops on covered faces, a search twice as long from another seed found one lower by over 0.1 eV for 29 (18%), by 1.12 eV at most, and only a higher one for 25. It found one for 1 of the 2 that had none.", "In 14 random cases with no spin in the narrower cells, VASP's r²SCAN+rVV10 gave the saddles' heights over their two ends within 0.008 eV of this program's on average (1.0% of their mean size), and 0.04 eV at worst."], "search": "The learned potential PET-MAD relaxed 56 starts, and then 32 changes to the lowest. The starts brought the free molecule down onto the layer or into a hole in it, or took its poses from the clean face, so a lower form may lie behind a barrier. Another learned potential relaxed the lowest again. DFT relaxed 5 of the proposed structures.", "reaction": "NiCp2(g) → NiCp2*", "its_energy_eV": {"covered": {"rev-vdW-DF2": -1.53, "r²SCAN+rVV10": -1.39, "optB88-vdW": -1.57, "RPBE": -0.31, "range": "1.26 eV, 105% of their mean size (0.18 eV without RPBE)", "signs": "agree"}, "clean": {"rev-vdW-DF2": -1.91, "r²SCAN+rVV10": -1.77, "optB88-vdW": -1.91, "RPBE": -0.67}}, "rise_from_the_clean_face_eV": {"rev-vdW-DF2": 0.37, "r²SCAN+rVV10": 0.38, "optB88-vdW": 0.34, "RPBE": 0.36, "range": "0.04 eV, 11% of their mean size (0.04 eV without RPBE)", "signs": "agree"}, "in_rev-vdW-DF2": {"bonded": "C to 1 Si (×2)", "bonded_on_the_clean_face": "C to 1 Si (×2)", "bonds_to_the_slab_Å": {"C16–Si(s)": [1.98], "C18–Si(s)": [2.01]}, "own_bonds_Å": {"Ni1–C2": 2.17, "Ni1–C4": 2.12, "C2–C4": 1.42, "Ni1–C6": 2.08, "C4–C6": 1.44, "Ni1–C8": 2.09, "C6–C8": 1.42, "Ni1–C10": 2.1, "C2–C10": 1.43, "C8–C10": 1.44, "Ni1–C12": 1.92, "Ni1–C14": 2.0, "C12–C14": 1.43, "C14–C16": 1.51, "C16–C18": 1.58, "Ni1–C20": 2.01, "C12–C20": 1.43, "C18–C20": 1.51}, "bader_charge_e": -1.07, "bader_charges_e": {"Ni1": 0.56, "C2": -0.09, "C4": -0.12, "C6": -0.12, "C8": -0.11, "C10": -0.12, "C12": -0.11, "C14": -0.1, "C16": -0.55, "C18": -0.52, "C20": -0.1}, "work_function_eV": {"the_layer_alone": 4.02, "with_it": 3.98}, "to_the_nearest_spectators_Å": ["H21–H(l) 2.45", "H15–H(l) 3.07"], "structure_Å": "Ni1 0.00 0.00 4.34; C2 -0.16 -0.43 6.46; H3 -0.10 -1.42 6.92; C4 0.93 0.44 6.19; H5 1.97 0.25 6.43; C6 0.41 1.63 5.56; H7 0.99 2.49 5.25; C8 -0.99 1.48 5.43; H9 -1.68 2.20 4.99; C10 -1.34 0.18 5.95; H11 -2.34 -0.25 5.97; C12 0.38 -1.28 2.96; H13 0.63 -2.30 3.24; C14 1.27 -0.16 2.79; H15 2.34 -0.23 2.98; C16 0.71 0.81 1.78; H17 0.87 1.87 2.06; C18 -0.83 0.45 1.76; H19 -1.45 1.30 2.06; C20 -0.92 -0.72 2.71; H21 -1.84 -1.30 2.81; Si(s) 1.60 0.59 0.03; Si(s) -1.36 -0.10 -0.10; H(l) -4.26 -1.24 2.43; H(l) 4.85 1.40 2.27"}, "run_times": ["a search for a fragment's layers with the learned potential PET-MAD (200 atoms): 3,803 s on 16 vCPUs (AMD EPYC).", "anneals by molecular dynamics, and relaxations with a learned potential, and not DFT (140 atoms): 135 s on one shared H100.", "relaxations with a learned potential, and not DFT, 2 runs (140 to 161 atoms): 2 s each on one shared H100.", "rev-vdW-DF2 relaxation of a slab in our DFT code, 9 runs (140 to 161 atoms): 130 to 2,919 s each on 16 vCPUs (AMD EPYC, Intel Xeon).", "rev-vdW-DF2 single point on a slab in our DFT code, with a search for lower electronic states, 3 runs (140 to 161 atoms): 164 to 1,313 s each on 16 vCPUs (AMD EPYC, Intel Xeon).", "a search for a fragment's poses with the learned potential PET-MAD (141 atoms): 1,757 s on 16 vCPUs (AMD EPYC).", "a search for a fragment's poses among spectators with the learned potential PET-MAD (161 atoms): 1,095 s on 16 vCPUs (Intel Xeon).", "r²SCAN+rVV10 single point on a slab in our DFT code, with a search for lower electronic states, 2 runs (140 to 161 atoms): 223 to 616 s each on 16 vCPUs (AMD EPYC).", "optB88-vdW single point on a slab in our DFT code, with a search for lower electronic states, 2 runs (140 to 161 atoms): 82 to 107 s each on 16 vCPUs (AMD EPYC).", "RPBE single point on a slab in our DFT code, with a search for lower electronic states, 2 runs (140 to 161 atoms): 72 to 91 s each on 16 vCPUs (AMD EPYC, Intel Xeon).", "rev-vdW-DF2 force constants of an adsorbate by finite differences in our DFT code, 4 runs (161 atoms): 1,265 to 3,712 s each on 16 vCPUs (Intel Xeon)."]}